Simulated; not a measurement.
{"formula": "Ba3Lu2O6", "space_group": "I4/mmm", "property": "pair of antisites", "of": {"defect": "Ba and Lu on each other's sites", "charge": 0}, "method": {"name": "r²SCAN supercell, relaxed in a fixed cell", "program": "dft", "known_error": "It wasn't checked against measurement; in our tests larger cells changed it by up to 0.52 eV, and may change it by more where the two atoms aren't neighbours or leave their sites."}, "notes": ["Only the neutral defect was calculated, though in a crystal with a gap a charged one may cost less.", "An element's sites are numbered in the order in which the structure lists them.", "The remaining notes are on the crystal's structure and ground state.", "The gap in r²SCAN is typically 20 to 30% too narrow, by our tests."], "structure": {"cell": {"a": 4.296, "c": 21.443}, "sites": [["Ba", "2a", 0, 0, 0], ["Ba", "4e", 0, 0, 0.1825], ["Lu", "4e", 0, 0, 0.3982], ["O", "4e", 0, 0, 0.3021], ["O", "8g", 0, 0.5, 0.0838]], "relaxed_in": "r²SCAN", "starting_structure": "a calculated one, made by putting other elements into a structure from the Materials Project or the Crystallography Open Database and relaxing it with the learned potential PET-OMat"}, "values": {"energy_to_exchange_two_nearby_atoms_eV": null}, "ground_state": {"method": "r²SCAN", "program": "dft", "energy_above_hull_meV_per_atom": 16, "magnetic_order": "none"}, "notes_on_the_results": {"notes": ["Its energy isn't settled. Of the 54 atoms over 5.1 Å away, it moves 1 by more than the 0.5 Å that is allowed. The largest such move is O's 0.54 Å, so the supercell may be too small for it, or the crystal unstable. In a supercell of 99 atoms that repeats every 12.9 Å, the calculation gave 2.12 eV for the exchange of Ba1–Lu (3.74 Å). A lone swap's energy in this crystal may be very different, so nothing here counts as a value. A learned potential (PET-OMat) gave DFT its first guess."]}, "run_times": {"this_property": ["The learned potential PET-OMat, relaxations of a supercell with an antisite pair (99 atoms, 2 defect positions): 84 s on 16 vCPUs (AMD EPYC).", "r²SCAN relaxation in a fixed cell, 4 runs (99 atoms, 4 k-points): from 49 s (6 steps) to 61 s (7 steps) on 16 vCPUs (AMD EPYC), summing to 3.7 min.", "r²SCAN single point, 9 runs (99 atoms): from 47 s (4 k-points, spin-polarised) to 1.9 min (16 k-points) on 16 vCPUs (AMD EPYC), summing to 11 min.", "r²SCAN single point, 2 runs (11 atoms): 8 s (36 k-points) and 12 s (144 k-points) on 4 vCPUs (AMD EPYC).", "Together these used 4.2 vCPU-hours.", "Its runs, timed or not, include those on the perfect crystal."]}}